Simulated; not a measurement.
{"formula": "BaSrNCl", "space_group": "R-3m", "property": "spin–orbit splittings at the band edges", "method": {"name": "r²SCAN with spin–orbit coupling", "program": "dft", "known_error": "In our tests on 11 semiconductors with no atom heavier than tellurium, r²SCAN's split-off energies were typically 5% under the measured ones (in Carrier and Wei, arXiv:cond-mat/0403409), while its gaps are usually too narrow, and its spin splittings have had only one test against measurement (Sakano et al., arXiv:1205.3005)."}, "notes": ["The bands, and so the gap, were made self-consistent with spin–orbit coupling, with no atom moved.", "The crystal has an inversion, which with time reversal keeps every level twofold, so no band's spins are split.", "Coordinates of k are in the reciprocal axes of the conventional cell.", "The remaining notes are on the crystal's structure and ground state.", "The gap in r²SCAN+rVV10 is typically 20 to 30% too narrow, by our tests."], "values": {"r²SCAN_gap_without_the_coupling_eV": 1.68, "r²SCAN_gap_with_the_coupling_eV": 1.66, "valence_top_at": "zone-boundary point k = (0, 0.5, 1)", "conduction_bottom_at": "zone-boundary point k = (0, 0.5, 1)", "valence_spin_splitting_meV": 0, "valence_spin_splitting_coefficient_α_eV_Å": 0, "conduction_spin_splitting_meV": 0, "conduction_spin_splitting_coefficient_α_eV_Å": 0}, "structure": {"cell": {"a": 3.963, "c": 43.851}, "sites": [["Ba", "6c", 0, 0, 0.1126], ["Sr", "6c", 0, 0, 0.3817], ["N", "6c", 0, 0, 0.255], ["Cl", "3a", 0, 0, 0], ["Cl", "3b", 0, 0, 0.5]], "relaxed_in": "r²SCAN+rVV10", "starting_structure": "a calculated one, made by putting other elements into a structure from the Materials Project or the Crystallography Open Database and relaxing it with the learned potential PET-OMat"}, "ground_state": {"method": "r²SCAN+rVV10", "program": "dft", "energy_above_hull_meV_per_atom": 9, "magnetic_order": "none"}, "notes_on_the_results": {"notes": ["Without the coupling, neither edge is a threefold level that lies clear of the other bands, so no split-off energy is given."]}, "run_times": {"this_property": ["r²SCAN single point, 2 runs (8 atoms): 6 s (200 k-points) and 7 s (64 k-points) on 4 vCPUs (Intel Xeon).", "r²SCAN single point with band energies, 3 runs (8 atoms, 64 k-points): from 10 s (bands at 37 k-points) to 12 s (bands at 19 k-points) on 4 vCPUs (Intel Xeon), summing to 33 s.", "r²SCAN+SOC single point with band energies (8 atoms, 64 k-points, with a search for the band edges over many further k-points): 10 s on 16 vCPUs (Intel Xeon).", "Together these used 5.7 vCPU-minutes."]}}